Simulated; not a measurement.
{"formula": "KPu(PO4)2", "space_group": "C2/m", "property": "orbital make-up of the electronic states", "method": {"name": "r²SCAN+U (U = 1 eV on Pu), with Löwdin's projections of the states", "program": "dft", "known_error": "We haven't tested it with a U on an f shell, and without a U another choice of orbitals often changes a share by 10 to 60% of itself, and typically moves a centre by 0.1 eV, or by 0.3 for an early metal's d and 0.7 for a metal's p."}, "notes": ["The DFT code projects the states on free atoms' orbitals, made orthogonal by Löwdin's method, and our own script averages over energy, so counts and shares are approximate.", "A shell's centre is the mean energy of the middle 80% of its filled states, over all its element's atoms, and its marks are the means around their 10% and 90% points. Its count includes its share of the bonds, so a formally empty shell has one too.", "What a shell has below the lowest energy that is counted, as in the 2s bands of N, O and F, is left out, so its count can be short.", "Energies are from the valence-band top, and states are counted down to −12 eV, or −17 for K 3p. A shell may have gaps between its marks, so its centre is a mean and needn't be a level. Weight in a distant band can pull a mark far out, and the centre too.", "The U lowers the filled states of the shell that it acts on and raises the empty ones, so these figures depend on its size.", "In reality the 5f states of Pu are much changed by spin–orbit coupling and by correlation, which are left out, so their figures are only a rough guide.", "The shares of the highest filled and the lowest empty state are means over any states that are degenerate with them. Those within 0.3 eV can differ, since a flatter band nearby can outweigh that state.", "The rest of the states lies in shells that aren't named, such as most elements' outer s, or in no orbital, as between the atoms. Most metals' empty p shells aren't projected on, so their neighbours' counts and shares take in part of that weight.", "The d shell of Pu is wide enough to take in part of the neighbours' states, so its weight in the filled states can be too high.", "The remaining notes are on the crystal's structure and ground state.", "r²SCAN+U can choose the wrong magnetic order, or give one to a crystal that really has none."], "caution": "The crystal's structure or ground state is in some doubt; see the notes after the results.", "structure": {"cell": {"a": 8.532, "b": 5.494, "c": 8.151, "beta": 93.42}, "sites": [["K", "2a", 0, 0, 0], ["Pu", "2c", 0, 0, 0.5], ["P", "4i", 0.3667, 0, 0.7142], ["O", "4i", 0.2442, 0, 0.5629], ["O", "4i", 0.2999, 0, 0.8773], ["O", "8j", 0.0283, 0.2713, 0.3128]], "relaxed_in": "r²SCAN+U (U = 1 eV on Pu)", "starting_structure": "a calculated one from the Alexandria database"}, "values": {"filled_shells": {"K 3p": {"electrons_per_atom": 6.0, "centre_eV": -10.79, "lower_mark_eV": -10.9, "upper_mark_eV": -10.7}, "Pu 6d": {"electrons_per_atom": 1.5, "centre_eV": -4.37, "lower_mark_eV": -7.7, "upper_mark_eV": -2.0}, "Pu 5f": {"electrons_per_atom": 4.6, "centre_eV": -2.25, "lower_mark_eV": -4.4, "upper_mark_eV": -0.8}, "P 3p": {"electrons_per_atom": 1.0, "centre_eV": -4.87, "lower_mark_eV": -6.5, "upper_mark_eV": -1.8}, "O 2p": {"electrons_per_atom": 4.9, "centre_eV": -2.78, "lower_mark_eV": -6.1, "upper_mark_eV": -0.5}}, "shares_within_0.3_eV_of_the_valence_band_top_percent": {"O 2p": 92, "Pu 5f": 5, "P 3p": 1, "the rest": 2}, "shares_within_0.3_eV_of_the_conduction_band_bottom_percent": {"Pu 5f": 84, "O 2p": 12, "the rest": 4}, "shares_of_the_highest_filled_state_percent": {"O 2p": 90, "Pu 5f": 8, "the rest": 2}, "shares_of_the_lowest_empty_state_percent": {"Pu 5f": 89, "O 2p": 6, "P 3p": 1, "the rest": 4}, "other_spins_edge_below_the_valence_band_top_eV": 0.17, "other_spins_edge_above_the_conduction_band_bottom_eV": 0.54, "top_and_bottom_have_opposite_spins": false}, "ground_state": {"method": "r²SCAN+U", "program": "dft", "energy_above_hull_meV_per_atom": 67, "magnetic_order": "ferromagnetic", "kind_of_order_is_decided_in_this_method": false}, "notes_on_the_results": {"notes": ["The highest energy at which K 3p holds most of the states is −10.68 eV, and the next band begins 2.10 eV above that.", "The remaining notes are on the crystal's structure and ground state.", "The ground state's moments on plutonium are the spins alone, without the orbital moments that spin–orbit coupling brings. The real moments on plutonium, and their order, may be quite different, or they may vanish.", "The magnetic order is undecided, since the lowest states are too close to rank with confidence.", "The electrons with a U may settle in several states, and this is the lowest that a search found in this cell."]}, "run_times": {"this_property": ["r²SCAN+U single point with density of states (12 atoms, 108 k-points, 1,008-point k-mesh for the density of states, spin-polarised): 70 s on 16 vCPUs (Intel Xeon)."]}}